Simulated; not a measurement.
{"formula": "Sr4Nb2O9", "space_group": "P-1", "property": "refractive index and optical absorption", "method": {"name": "r²SCAN by independent particles, moved to HSE06's gap, without excitons, local fields, phonons or spin–orbit coupling", "program": "dft", "known_error": "In our tests on 54 crystals with direct gaps over 1.2 eV, it missed the refractive index measured below the gap by 3% on average, while Abbe numbers were about a quarter too high, and absorption near the edge was often only half the measured."}, "notes": ["The onsets share the error of HSE06's gap. In our tests on 25 oxides of early transition metals to which it gave 2 to 4 eV, HSE06 missed the measured gap, mostly an edge of absorption, by 0.4 eV on average, and was usually too wide.", "Coordinates of k are in the reciprocal axes of the conventional cell.", "The remaining notes are on the crystal's structure and ground state.", "The gap in r²SCAN is typically 20 to 30% too narrow, by our tests."], "caution": "The crystal's structure or ground state is in some doubt; see the notes after the results.", "values": {"refractive_index_at_long_wavelengths": 2.02, "electronic_permittivity": 4.07, "refractive_index_at_589_nm": 2.07, "refractive_index_at_589_nm_by_polarisation": {"nearly perpendicular to the ab plane": 2.05, "at 29° from a": 2.08, "at 59° from b": 2.09}, "birefringence_at_long_wavelengths": 0.036, "birefringence_at_589_nm": 0.038, "abbe_number": 27, "onset_of_direct_absorption_at_1_per_μm_eV": 4.06, "onset_above_band_gap_eV": 1.02, "onset_of_direct_absorption_at_10_per_μm_eV": 5.0, "direct_absorption_at_589_nm_per_μm": 0, "efficiency_of_an_ideal_solar_cell_0.5_μm_thick_by_direct_absorption_percent": 0.5}, "structure": {"cell": {"a": 5.787, "b": 5.803, "c": 14.895, "alpha": 89.99, "beta": 88.73, "gamma": 60.2}, "sites": [["Sr", "2i", -0.0037, 0.0138, 0.236], ["Sr", "2i", 0.3173, 0.3407, 0.0782], ["Sr", "2i", 0.3346, 0.3187, 0.5717], ["Sr", "2i", 0.3422, 0.3409, 0.3345], ["Nb", "1a", 0, 0, 0], ["Nb", "1b", 0, 0, 0.5], ["Nb", "2i", 0.3501, 0.3228, 0.8354], ["O", "2i", 0.1049, 0.4698, 0.7443], ["O", "2i", 0.1167, 0.1923, 0.9124], ["O", "2i", 0.1322, 0.6834, 0.9153], ["O", "2i", 0.2046, 0.9279, 0.6169], ["O", "2i", 0.2343, 0.1197, 0.4436], ["O", "2i", 0.2493, 0.6413, 0.453], ["O", "2i", 0.3585, 0.8337, 0.0513], ["O", "2i", 0.4155, 0.5624, 0.2057], ["O", "2i", 0.4437, 0.0242, 0.2092]], "relaxed_in": "r²SCAN", "starting_structure": "a calculated one from the Alexandria database"}, "ground_state": {"method": "r²SCAN", "program": "dft", "energy_above_hull_meV_per_atom": 29, "magnetic_order": "none"}, "notes_on_the_results": {"notes": ["Every transition is moved up by 0.95 eV, which makes the least direct gap 3.15 eV, as in HSE06. The band gap in HSE06 is 3.04 eV, and without phonons nothing is absorbed between the two.", "The transition across r²SCAN's least direct gap, at a point near k = (0.05, −0.02, 0.01), is forbidden or nearly so: its Kane energy 2|p|²/m is under 0.01 eV. The first transition at that point whose mean Kane energy is 1 eV or more lies 1.96 eV higher.", "Direct absorption that is under 1 per μm, but can still matter in a thick piece, begins at the least direct gap of 3.15 eV.", "Some polarisation reaches 1 per μm at 3.79 eV, and at 4.52 eV all of them do, a spread of 0.73 eV. The first polarisation lies at 15° from c and the last nearly perpendicular to the bc plane, 72° apart. In between, the strongest absorption falls back to 1.2 per μm, at 3.92 eV.", "Up to 10 eV, the mean ε₂, smoothed by 0.1 eV, has peaks of 6.8 at 6.5 eV and 5.2 at 9.6 eV.", "Sunlight (AM1.5G) offers 1.6 mA/cm² above the band gap of 3.04 eV, of which a film 500 nm thick on a mirror, with no reflection at its front, absorbs 0.2 by direct transitions. With only the radiative loss of a perfect absorber with that gap, a film's efficiency would be 0.5%.", "The remaining notes are on the crystal's structure and ground state.", "The crystal lies 29 meV per atom above another structure of this formula, one from the Materials Project in space group P6_3/m."]}, "run_times": {"this_property": ["HSE06 single point with band energies (30 atoms, 24 k-points, bands at 6 k-points): 36 s on 32 vCPUs (AMD EPYC).", "r²SCAN single point with independent-particle optics (30 atoms, 40 k-points, 20-point k-mesh for the optics, 272 bands, k·p interpolation between the k-points): 52 s on 16 vCPUs (AMD EPYC).", "r²SCAN single point with independent-particle optics (30 atoms, 40 k-points, 1 k-point for the optics, 103 empty bands): 21 s on 16 vCPUs (AMD EPYC).", "Together these used 39 vCPU-minutes."]}}